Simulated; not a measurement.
{"formula": "Hf5Al2C3", "space_group": "R-3m", "property": "optical response and colour of a metal", "method": {"name": "r²SCAN", "program": "dft", "known_error": "In our tests on 21 metals, its reflectance near 633 nm missed the measured one by 4 percentage points in the median, but by 19 to 28 in copper, TiN and AuAl₂, and in an earlier test by 38 in VN."}, "notes": ["The spectrum is that of independent particles, without local fields or spin–orbit coupling. The free electrons' damping isn't calculated, but taken as 0.1 eV. The transitions between bands are smeared by 0.1 eV, and their lifetimes, which would smooth peaks and dips, are left out.", "A reflectance is a flat surface's at normal incidence, and the colour is that of its mirror reflection in daylight. They and ε are means over polarisations. The film is free-standing and has that mean ε, and the sunlight is AM1.5G. The sphere is far smaller than the wavelength, and a value for a range is a mean over photon energy.", "The lowest plasmon is taken as the first energy at which ε₁ rises through zero with an ε₂ under 2, or under 5 if that zero is sharp. The strongest peak of energy loss can lie far higher. Over 8 eV ε₁ often grazes zero, so the plasmon can be many eV wide, and another zero could have counted. Its energy hasn't been tested against measurement."], "values": {"unscreened_plasma_energy_of_free_electrons_eV": 3.86, "least_unscreened_plasma_energy_over_polarisations_eV": 1.81, "polarisation_of_plasmon_and_onset": "across c", "lowest_plasmon_eV": 17.88, "interband_onset_eV": null, "reflectance_percent": {"450 nm": 43, "550 nm": 43, "633 nm": 50, "650 nm": 50}, "permittivity_at_633_nm": {"ε1": 0.62, "ε2": 18}, "interband_ε2": {"0.5 eV": 34, "0.75 eV": 27, "1 eV": 18, "1.25 eV": 19, "1.5 eV": 16, "2 eV": 16, "3 eV": 14, "5 eV": 8.4}, "colour_CIELAB": {"L*": 72, "a*": 5, "b*": 1, "C*": 5}, "sunlight_absorbed_by_an_opaque_piece_percent": 49, "daylight_through_a_10_nm_film_percent": 32, "width_of_hyperbolic_range_eV": 0.0, "absorption_of_a_small_sphere_in_water_um2_per_um3": {"400 to 700 nm": 15, "700 to 1350 nm": 6.6}, "mean_interband_ε2_from_800_to_2500_nm": 22}, "structure": {"cell": {"a": 3.275, "c": 50.915}, "sites": [["Hf", "3a", 0, 0, 0], ["Hf", "6c", 0, 0, 0.1912], ["Hf", "6c", 0, 0, 0.283], ["Al", "6c", 0, 0, 0.0964], ["C", "3b", 0, 0, 0.5], ["C", "6c", 0, 0, 0.3606]], "relaxed_in": "r²SCAN", "starting_structure": "a calculated one, made by putting other elements into a structure from the Materials Project or the Crystallography Open Database and relaxing it with the learned potential PET-OMat"}, "ground_state": {"method": "r²SCAN", "program": "dft", "energy_above_hull_meV_per_atom": 10, "magnetic_order": "none"}, "notes_on_the_results": {"notes": ["The free electrons' plasma energy is 3.86 eV (4.6 across c and 1.8 along c). The plasmon is given for light polarised across c, where the crystal conducts best. That polarisation's ε₁ first rises through zero at 1.65 eV, but with an ε₂ of 15 that is too damped to count as a plasmon. The lowest zero that is sharp, or has little loss, is the plasmon at 17.88 eV.", "For light polarised across c, the ε₂ of the transitions between bands is already over 1 at 0.3 eV, the lowest energy that is looked at, so no onset is given. A clear window, in which it stays under 1 just above the plasmon, is looked for only where the plasmon lies under 5 eV.", "At 633 nm, by axis, ε is 1.3 + 13i across c and −0.71 + 29i along c. Depending on the polarisation, it reflects 45% across c and 60% along c, a contrast of 15 points.", "The absorption of a small sphere of it in water has no strong, clear peak between 0.5 and 5 eV, but rises to 51 μm² per μm³ by 5 eV. The sphere's plasmon needs ε₁ near −3.5 and a small ε₂.", "From 0.32 eV to 1.64 eV, ε₁ is negative for one polarisation and positive for another, and that is the widest of several such stretches. But to count as hyperbolic it has to be larger in size than ε₂ in both, and no such range is 0.05 eV wide. Within that stretch it comes nearest at 0.96 eV, where ε is −11 + 21i across c and 9.5 + 18i along c."]}, "run_times": {"this_property": ["r²SCAN single point with independent-particle optics (10 atoms, 392 k-points, 73 empty bands): 26 min on 4 vCPUs (AMD EPYC)."]}}